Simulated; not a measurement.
{"material": "amorphous Sc₀.₉Sr₀.₁O₁.₄₅ on GaN", "family": "amorphous insulators on GaN and silicon carbide", "design": {"channel": "GaN", "host": "Sc", "guest": "Sr", "share": 0.1, "nitrogen": 0}, "what": "one cell of amorphous Sc₀.₉Sr₀.₁O₁.₄₅", "formula": "Sc38Sr4O61", "method": "Quenched from the melt with the learned potential PET-MAD, which also gave the vibrations, and relaxed with its cell in r²SCAN (our DFT code). The gap with vibrations is from one snapshot, so its difference from the gap at rest is noisy. A gap is at Γ. It passes over one filled level for every 20 anions, and up to as many empty ones that are spread over fewer than ten atoms. Our DFT code is version 0.2.0, and VASP is version 6.6.1, in our patched build r10. PET-MAD gives forces in two ways, as the gradient of its energy and by a quicker direct prediction, which needn't agree with it. This cell was quenched with the gradient, and the glasses in the method's own check against measurements with the direct forces. The optical permittivity is from r²SCAN in VASP.", "check_against_measurements": {"summary": "Barriers for holes were compared with 18 photoemission values from three groups, mostly of simple oxides on GaN. A change of insulator within one group's values was 0.63 eV off, against 1.03 eV for predicting no change, but among the metal oxides alone it was hardly better than predicting no change. Barriers for electrons failed the same check (1.6 eV off, no better than no change), and oxynitrides, the interface's own dipole and the other properties are unchecked.", "properties": {"barrier for holes": {"bar": "missed, with an error in a change of 0.63 eV, where 0.5 was allowed and predicting no change gives 1.03", "least_change_taken_as_resolved": "0.65 eV"}}, "failed": {"barrier for electrons": "an error in a change of 1.63 eV, against a bar of 0.50 and 1.60 for predicting no change"}}, "known_limit": "Against 12 measured cases on GaN and SiC, ten of this method's conduction edges were within about 0.8 eV, as often high as low. MgO's was about 3 eV too low, and that of an oxide of Al and Ti 1.5 eV too high. So a change in the barrier for electrons between insulators was no better than predicting none.", "caveats": ["By our own rule, a cell is partly crystallised if its cations' strongest Bragg peak is over half a perfect crystal's. Glassy ones have 0.15 to 0.4 of it, and some lie between.", "The hybrid's gaps of these glasses can miss those of real films by about 2 eV either way. Silica's is 9.9 eV against a measured 8.9 (Afanas'ev and Stesmans, 2000), and MgO's barriers on GaN are 2.3 eV for holes and 0.1 for electrons, against a measured 1.2 and 2.8 (Supardan and colleagues, 2019)."], "quench_ps": 13.8, "partly_crystallised": false, "density_g_cm3": 3.749, "optical_permittivity_zz": 4.096, "gap_ev": {"r2scan": 4.312, "hse06": 5.5, "dielectric_dependent_pbe0": 6.205, "dielectric_dependent_pbe0_with_vibrations": 6.036}, "cations": {"Sc": {"anions_around": 5.632, "median_bond_angstrom": 2.094}, "Sr": {"anions_around": 7.5, "median_bond_angstrom": 2.547}}, "largest_force_left_ev_angstrom": 0.052, "structure_from_learned_potential": {"lattice_angstrom": [[11.106, 0.0, 0.0], [0.0, 11.106, 0.0], [0.0, 0.0, 11.106]], "sites_fractional": [["Sc", 0.7833, 0.0113, 0.6015], ["O", 0.1026, 0.3608, 0.0268], ["Sc", 0.9283, 0.6389, 0.2299], ["Sc", 0.9042, 0.0701, 0.9179], ["Sc", 0.1587, 0.4218, 0.1996], ["Sc", 0.821, 0.757, 0.4706], ["O", 0.3472, 0.2658, 0.4501], ["O", 0.7742, 0.9852, 0.0218], ["O", 0.4836, 0.57, 0.3555], ["O", 0.4131, 0.7247, 0.1172], ["O", 0.534, 0.1026, 0.4402], ["O", 0.4677, 0.4705, 0.9564], ["Sc", 0.5956, 0.9454, 0.3432], ["O", 0.8329, 0.238, 0.248], ["Sc", 0.165, 0.5622, 0.7181], ["O", 0.0712, 0.5177, 0.5446], ["O", 0.4296, 0.9986, 0.1996], ["Sc", 0.1427, 0.9808, 0.7984], ["O", 0.289, 0.9912, 0.4028], ["Sc", 0.4126, 0.6816, 0.4952], ["Sc", 0.2216, 0.3143, 0.8563], ["Sc", 0.8482, 0.048, 0.1981], ["Sr", 0.2086, 0.0993, 0.0887], ["O", 0.4851, 0.8054, 0.3605], ["O", 0.999, 0.63, 0.7644], ["O", 0.5674, 0.6252, 0.5853], ["Sc", 0.6189, 0.5651, 0.9329], ["O", 0.6491, 0.8535, 0.1801], ["O", 0.2974, 0.5672, 0.5924], ["Sc", 0.8904, 0.7732, 0.7531], ["Sr", 0.4565, 0.4838, 0.7262], ["Sc", 0.9095, 0.5152, 0.6203], ["O", 0.1853, 0.9236, 0.6402], ["Sc", 0.6972, 0.2915, 0.8904], ["Sc", 0.3829, 0.8128, 0.9548], ["Sc", 0.5894, 0.7597, 0.7128], ["O", 0.1008, 0.1534, 0.8334], ["O", 0.5661, 0.365, 0.5458], ["O", 0.9077, 0.8791, 0.6012], ["Sc", 0.5606, 0.6971, 0.2287], ["Sc", 0.1015, 0.8196, 0.0294], ["O", 0.8045, 0.6678, 0.6225], ["Sc", 0.327, 0.563, 0.0131], ["O", 0.2548, 0.7483, 0.4087], ["O", 0.7467, 0.7276, 0.8672], ["Sc", 0.6434, 0.5176, 0.4545], ["O", 0.8989, 0.4712, 0.1443], ["O", 0.6579, 0.3853, 0.042], ["O", 0.1714, 0.8892, 0.1767], ["O", 0.6728, 0.4532, 0.8066], ["Sc", 0.96, 0.2118, 0.389], ["Sc", 0.2072, 0.361, 0.5411], ["O", 0.2196, 0.7049, 0.968], ["O", 0.7845, 0.1827, 0.4986], ["O", 0.4464, 0.2513, 0.2217], ["Sr", 0.9489, 0.4762, 0.9139], ["Sr", 0.0825, 0.9097, 0.4442], ["Sc", 0.145, 0.6095, 0.4066], ["O", 0.2343, 0.4496, 0.3729], ["O", 0.5793, 0.1664, 0.9679], ["O", 0.6606, 0.935, 0.7136], ["Sc", 0.9558, 0.2804, 0.1109], ["Sc", 0.5502, 0.0533, 0.8043], ["O", 0.3239, 0.3105, 0.6849], ["O", 0.332, 0.2327, 0.9687], ["O", 0.7235, 0.9058, 0.4538], ["O", 0.0986, 0.3894, 0.7345], ["O", 0.9832, 0.0969, 0.0839], ["O", 0.7435, 0.6318, 0.3309], ["Sc", 0.4663, 0.3098, 0.0496], ["O", 0.7993, 0.4384, 0.5024], ["Sc", 0.4569, 0.2241, 0.5967], ["Sc", 0.3891, 0.1263, 0.3368], ["O", 0.0766, 0.2709, 0.2581], ["Sc", 0.41, 0.4056, 0.3219], ["O", 0.8628, 0.2542, 0.9498], ["Sc", 0.6709, 0.221, 0.3525], ["O", 0.6234, 0.3893, 0.3105], ["O", 0.6697, 0.0802, 0.238], ["O", 0.4135, 0.0692, 0.689], ["Sc", 0.7267, 0.3128, 0.619], ["O", 0.5167, 0.9307, 0.9384], ["O", 0.0996, 0.5881, 0.2283], ["Sc", 0.3224, 0.8539, 0.267], ["O", 0.869, 0.3642, 0.7197], ["O", 0.8724, 0.1025, 0.737], ["O", 0.6775, 0.626, 0.096], ["O", 0.2417, 0.9363, 0.9374], ["Sc", 0.7596, 0.7985, 0.0357], ["O", 0.9952, 0.8992, 0.8756], ["O", 0.2591, 0.4966, 0.8567], ["Sc", 0.3447, 0.9505, 0.5759], ["O", 0.0685, 0.2353, 0.5353], ["O", 0.9781, 0.7162, 0.3908], ["Sc", 0.9968, 0.2359, 0.7028], ["O", 0.4905, 0.6886, 0.8532], ["O", 0.9465, 0.0422, 0.3454], ["O", 0.3332, 0.4448, 0.152], ["Sc", 0.7252, 0.4629, 0.1816], ["O", 0.6169, 0.2091, 0.7281], ["O", 0.4383, 0.8122, 0.6247], ["Sc", 0.5802, 0.0202, 0.0825], ["O", 0.9263, 0.7589, 0.096]]}, "structure_after_r2scan": {"lattice_angstrom": [[11.097, -0.164, 0.532], [-0.164, 11.131, -0.244], [0.532, -0.244, 10.916]], "sites_fractional": [["Sc", 0.7632, 0.0214, 0.6148], ["O", 0.1217, 0.3504, 0.0303], ["Sc", 0.935, 0.6296, 0.237], ["Sc", 0.9253, 0.0613, 0.9228], ["Sc", 0.1807, 0.4138, 0.1985], ["Sc", 0.8155, 0.7614, 0.4813], ["O", 0.3571, 0.2705, 0.4435], ["O", 0.7841, 0.9804, 0.0345], ["O", 0.491, 0.5666, 0.3521], ["O", 0.4072, 0.7292, 0.1273], ["O", 0.4954, 0.0745, 0.4638], ["O", 0.495, 0.4585, 0.9354], ["Sc", 0.5949, 0.9442, 0.3566], ["O", 0.8421, 0.231, 0.2629], ["Sc", 0.164, 0.5587, 0.7324], ["O", 0.0678, 0.5096, 0.5575], ["O", 0.436, 0.9885, 0.1976], ["Sc", 0.1873, 0.9979, 0.7895], ["O", 0.2725, 0.9957, 0.394], ["Sc", 0.4037, 0.6758, 0.4962], ["Sc", 0.219, 0.3089, 0.8552], ["Sc", 0.8493, 0.0476, 0.2107], ["Sr", 0.2141, 0.0984, 0.1078], ["O", 0.47, 0.8121, 0.3741], ["O", 0.9973, 0.629, 0.7763], ["O", 0.5733, 0.6453, 0.5673], ["Sc", 0.6455, 0.5679, 0.8976], ["O", 0.6517, 0.8539, 0.1908], ["O", 0.2974, 0.5524, 0.595], ["Sc", 0.9044, 0.7803, 0.7568], ["Sr", 0.4573, 0.4819, 0.7147], ["Sc", 0.8945, 0.5161, 0.6333], ["O", 0.1816, 0.9192, 0.6309], ["Sc", 0.7384, 0.2641, 0.88], ["Sc", 0.3811, 0.8228, 0.9712], ["Sc", 0.5624, 0.7786, 0.7093], ["O", 0.0956, 0.1492, 0.8266], ["O", 0.5712, 0.35, 0.5172], ["O", 0.8901, 0.8931, 0.6106], ["Sc", 0.5477, 0.7002, 0.2272], ["Sc", 0.1061, 0.8205, 0.0193], ["O", 0.8185, 0.673, 0.6283], ["Sc", 0.3555, 0.5703, 0.9953], ["O", 0.2488, 0.7424, 0.417], ["O", 0.7576, 0.7361, 0.8739], ["Sc", 0.6483, 0.5205, 0.4444], ["O", 0.8958, 0.4631, 0.1528], ["O", 0.7315, 0.4275, 0.9733], ["O", 0.1752, 0.8806, 0.1742], ["O", 0.6748, 0.4876, 0.7334], ["Sc", 0.9593, 0.2119, 0.4018], ["Sc", 0.2095, 0.3626, 0.5395], ["O", 0.2291, 0.7031, 0.964], ["O", 0.7773, 0.1835, 0.5103], ["O", 0.3841, 0.2407, 0.1969], ["Sr", 0.9563, 0.4761, 0.9321], ["Sr", 0.0727, 0.9138, 0.4514], ["Sc", 0.1349, 0.6041, 0.4118], ["O", 0.2421, 0.4506, 0.3717], ["O", 0.5942, 0.1783, 0.9815], ["O", 0.6165, 0.9553, 0.7107], ["Sc", 0.9676, 0.2789, 0.1219], ["Sc", 0.5026, 0.0788, 0.8234], ["O", 0.3148, 0.3096, 0.6787], ["O", 0.3495, 0.2097, 0.9304], ["O", 0.7184, 0.9077, 0.4604], ["O", 0.0931, 0.3866, 0.7542], ["O", 0.9922, 0.0922, 0.0912], ["O", 0.7514, 0.6273, 0.3238], ["Sc", 0.4557, 0.3046, 0.0302], ["O", 0.802, 0.4377, 0.4936], ["Sc", 0.447, 0.2139, 0.5941], ["Sc", 0.3875, 0.1194, 0.331], ["O", 0.0812, 0.2717, 0.264], ["Sc", 0.4137, 0.3991, 0.3101], ["O", 0.885, 0.2469, 0.9638], ["Sc", 0.682, 0.2389, 0.3634], ["O", 0.615, 0.3746, 0.2706], ["O", 0.6596, 0.0904, 0.2553], ["O", 0.369, 0.0636, 0.7016], ["Sc", 0.7093, 0.3304, 0.6256], ["O", 0.5127, 0.946, 0.9438], ["O", 0.1024, 0.5689, 0.2338], ["Sc", 0.3147, 0.8487, 0.268], ["O", 0.8554, 0.3554, 0.7332], ["O", 0.8412, 0.1143, 0.7669], ["O", 0.6637, 0.6303, 0.0878], ["O", 0.2497, 0.9403, 0.9403], ["Sc", 0.7721, 0.7911, 0.0475], ["O", 0.0125, 0.9007, 0.8719], ["O", 0.2691, 0.4905, 0.8579], ["Sc", 0.348, 0.9434, 0.5564], ["O", 0.0671, 0.2338, 0.542], ["O", 0.9777, 0.7141, 0.3984], ["Sc", 0.99, 0.2356, 0.714], ["O", 0.4852, 0.6881, 0.8625], ["O", 0.9468, 0.0418, 0.3506], ["O", 0.3564, 0.4552, 0.1372], ["Sc", 0.7206, 0.4748, 0.1525], ["O", 0.588, 0.2192, 0.7277], ["O", 0.4107, 0.8043, 0.6378], ["Sc", 0.595, 0.0206, 0.0849], ["O", 0.9347, 0.7418, 0.0956]]}, "run_times": ["r²SCAN and HSE06 on the channel's crystal in our DFT code (4 atoms): 11 s on 16 vCPUs (Intel Xeon).", "melt and quench of the insulator on the channel with PET-MAD, 10 runs (292 atoms): 839 to 3,001 s each on 16 vCPUs (AMD EPYC, Intel Xeon).", "r²SCAN relaxation of the stack in our DFT code, 10 runs (382 atoms): 381 to 1,283 s each on 16 vCPUs (AMD EPYC, Intel Xeon).", "melt, quench and vibrations of the glass with PET-MAD, on its energy's gradient, 6 runs (103 atoms): 3,755 to 3,875 s each on 4 vCPUs (AMD EPYC).", "r²SCAN relaxation of the glass in our DFT code, 6 runs (103 atoms): 94 to 370 s each on 16 vCPUs (AMD EPYC, Intel Xeon).", "levels of the glass in our DFT code, once with HSE06 and twice with dielectric-dependent PBE0, 6 runs (103 atoms): 201 to 324 s each on 16 vCPUs (AMD EPYC)."]}